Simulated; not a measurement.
{"formula": "VI2·2H2O", "space_group": "P-1", "property": "orbital make-up of the electronic states", "method": {"name": "r²SCAN+U+rVV10 (U = 1 eV on V), with Löwdin's projections of the states", "program": "our DFT code", "known_error": "In our tests on eleven compounds of Cr to Ni, VASP's U, which acts on other orbitals than our DFT code's, gave the d states 1 to 9 points more of the valence edge, in one made the lowest empty state another band's, and moved the d states' centre up by up to 0.4 eV and the anion's p down by up to 0.6 in the five where those were compared, while another choice of orbitals often changes a share by 10 to 60% of itself."}, "notes": ["Our DFT code projects the states on free atoms' orbitals, made orthogonal by Löwdin's method, and our own script averages over energy, so counts and shares are approximate.", "A shell's centre is the mean energy of the middle 80% of its filled states, over all its element's atoms, and its marks are the means around their 10% and 90% points. Its count includes its share of the bonds, so a formally empty shell has one too.", "What a shell has below the lowest energy that is counted, as in the 2s bands of N, O and F, is left out, so its count can be short.", "Energies are from the valence-band top, and states are counted down to −12 eV. A shell may have gaps between its marks, so its centre is a mean and needn't be a level. Weight in a distant band can pull a mark far out, and the centre too.", "The U lowers the filled states of the shell that it acts on and raises the empty ones, so these figures depend on its size.", "The shares of the highest filled and the lowest empty state are means over any states that are degenerate with them. Those within 0.3 eV can differ, since a flatter band nearby can outweigh that state.", "The rest of the states lies in shells that aren't named, such as most elements' outer s, or in no orbital, as between the atoms. Most metals' empty p shells aren't projected on, so their neighbours' counts and shares take in part of that weight.", "These states are calculated without spin–orbit coupling, which would split I 5p.", "The remaining notes are on the crystal's structure and ground state.", "In our tests on oxides, the gap in r²SCAN with a U missed measured ones by 0.5 eV on average, and was about as often too wide as too narrow.", "r²SCAN+U+rVV10 can choose the wrong magnetic order, or give one to a crystal that really has none."], "caution": "The crystal's structure or ground state is in some doubt; see the notes after the results.", "structure": {"cell": {"a": 4.129, "b": 5.853, "c": 6.612, "alpha": 99.36, "beta": 104.59, "gamma": 93.05}, "sites": [["V", "1a", 0, 0, 0], ["O", "2i", 0.0608, 0.7183, 0.1685], ["H", "2i", 0.1221, 0.4015, 0.8502], ["H", "2i", 0.1687, 0.7521, 0.3206], ["I", "2i", 0.3781, 0.7732, 0.7278]], "relaxed_in": "r²SCAN+U+rVV10 (U = 1 eV on V)", "starting_structure": "a calculated one from the Alexandria database"}, "values": {"filled_shells": {"V 3d": {"electrons_per_atom": 3.6, "centre_eV": -0.81, "lower_mark_eV": -3.7, "upper_mark_eV": -0.1}, "O 2p": {"electrons_per_atom": 5.0, "centre_eV": -6.67, "lower_mark_eV": -9.9, "upper_mark_eV": -3.9}, "H 1s": {"electrons_per_atom": 0.4, "centre_eV": -9.22, "lower_mark_eV": -10.0, "upper_mark_eV": -4.9}, "I 5p": {"electrons_per_atom": 5.5, "centre_eV": -2.5, "lower_mark_eV": -3.7, "upper_mark_eV": -1.8}}, "shares_within_0.3_eV_of_the_valence_band_top_percent": {"V 3d": 85, "I 5p": 9, "O 2p": 4, "H 1s": 1, "the rest": 1}, "shares_within_0.3_eV_of_the_conduction_band_bottom_percent": {"V 3d": 78, "I 5p": 15, "H 1s": 1, "the rest": 6}, "shares_of_the_highest_filled_state_percent": {"V 3d": 80, "I 5p": 15, "O 2p": 4, "H 1s": 1, "the rest": 1}, "shares_of_the_lowest_empty_state_percent": {"V 3d": 78, "I 5p": 13, "H 1s": 1, "the rest": 8}}, "ground_state": {"method": "r²SCAN+U+rVV10", "program": "our DFT code", "energy_above_hull_meV_per_atom": 0, "magnetic_order": "antiferromagnetic", "kind_of_order_is_decided_in_this_method": false}, "notes_on_the_results": {"notes": ["The remaining notes are on the crystal's structure and ground state.", "The crystal's relaxation began in space group C2/m with 9 atoms in the primitive cell, and didn't keep that symmetry.", "The magnetic order is undecided, since the lowest states are too close to rank with confidence.", "The pattern of the opposed spins is in doubt, since the order that was lowest in rougher runs seems to lack a change of structure by which the ground state gained. The gap depends on the order: in r²SCAN+U+rVV10 and on the same k-points, another state, with a net moment of 3.0 μB per formula unit, has a gap that is 0.11 eV narrower."]}, "run_times": {"this_property": ["Our DFT code, r²SCAN+U+rVV10 single point with density of states (18 atoms, 84 k-points, 630-point k-mesh for the density of states, spin-polarised): 2.0 min on 16 vCPUs (Intel Xeon)."]}}